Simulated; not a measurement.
{"formula": "ZrW2O8", "space_group": "P2_13", "property": "spin–orbit splittings at the band edges", "method": {"name": "r²SCAN with spin–orbit coupling", "program": "dft", "known_error": "In our tests on 11 semiconductors with no atom heavier than tellurium, r²SCAN's split-off energies were typically 5% under the measured ones (in Carrier and Wei, arXiv:cond-mat/0403409), while its gaps are usually too narrow, and its spin splittings have had only one test against measurement (Sakano et al., arXiv:1205.3005)."}, "notes": ["The bands, and so the gap, were made self-consistent with spin–orbit coupling, with no atom moved.", "Coordinates of k are in the reciprocal axes of the conventional cell.", "The remaining notes are on the crystal's structure and ground state.", "In a wide-gap oxide of Ti, V, Nb, Ta, Mo or W, the gap in r²SCAN is typically 0 to 15% below the measured edge of absorption, by our tests."], "caution": "The crystal's structure or ground state is in some doubt; see the notes after the results.", "values": {"r²SCAN_gap_without_the_coupling_eV": 4.16, "r²SCAN_gap_with_the_coupling_eV": 4.12, "valence_top_at": "near k = (0.48, 0.48, 0.46)", "conduction_bottom_at": "near k = (0.41, 0.06, 0)", "valence_spin_splitting_meV": 2, "conduction_spin_splitting_meV": 22}, "measured": ["Measured: band gap 4.0 eV (powder).", "Measured: band gap 4.0 eV."], "structure": {"cell": {"a": 9.209}, "sites": [["Zr", "4a", 0.2516, 0.2516, 0.2516], ["W", "4a", 0.5913, 0.5913, 0.5913], ["W", "4a", 0.8497, 0.8497, 0.8497], ["O", "4a", 0.484, 0.484, 0.484], ["O", "4a", 0.7409, 0.7409, 0.7409], ["O", "12b", 0.036, 0.8064, 0.8166], ["O", "12b", 0.0441, 0.3035, 0.188]], "relaxed_in": "r²SCAN", "starting_structure": "a measured one from the Crystallography Open Database"}, "ground_state": {"method": "r²SCAN", "program": "dft", "energy_above_hull_meV_per_atom": 47, "magnetic_order": "none"}, "notes_on_the_results": {"notes": ["Without the coupling, neither edge is a threefold level that lies clear of the other bands, so no split-off energy is given.", "Spins at the valence edge: the next level's spin isn't opposed to the edge's. The edge and the nearest level with an opposed spin lie 2.2 meV apart. The edge lies 0.035 Å⁻¹ from R, where time reversal makes them meet, and 1.3 meV higher than the band there. At R the level is fourfold, or nearly, so no one Rashba coefficient describes it.", "Spins at the conduction edge: the band's two branches lie 22 meV apart. The edge lies 0.077 Å⁻¹ from X, where time reversal makes them meet, and 14 meV lower than the band there. At X another level lies only 8.8 meV away, so no one Rashba coefficient describes it. In the directions that were tried, a step of 0.004 Å⁻¹ parts the two levels nearest the gap as an α of up to 0.38 eV Å would, which doesn't count.", "The remaining notes are on the crystal's structure and ground state.", "Another structure of this formula, one built by analogy with a form of ZrMo₂O₈, in space group C2/m, lies 5 meV per atom below the crystal."]}, "run_times": {"this_property": ["r²SCAN+SOC single point with band energies (44 atoms, 3×3×3 k-mesh, with a search for the band edges): 81 min on 16 vCPUs (AMD EPYC)."]}}